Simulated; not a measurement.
{"series": "recombinative desorption, as the reaction changes (crystal: Si₀.₅Ge₀.₅; face: (001)-2×1; cover of the other sites: H; site: neighbouring atoms of two dimers in one row)", "what_changes": "the reaction", "about": "These values are gathered from the members' own records, and the series may have further members that aren't given here. A pair of members is compared in the methods that have both. The methods disagree on it if two put it in opposite orders, each by more than any stated margin, and it's otherwise too close to tell if one is within that margin. Signs are counted likewise. A percentage is null where the mean size is within the margin. Agreement between methods doesn't show that they're right.", "quantities": [{"quantity": "the barrier from the lowest earlier minimum on the surface to the saddle, in eV", "methods_and_checks": ["Plane-wave PAW DFT on slabs in the DFT code, with no zero-point terms. A learned potential proposed the structures, r²SCAN+rVV10 converged them, and any other method is a single point on those. This sort of step missed our check against measurements. Against 6 measured barriers to the desorption of H₂ from Si, Ge and diamond, and of HCl and HBr from Ge, with zero-point terms added and the lowest of our mechanisms for each, r²SCAN+rVV10 was off by 0.33 eV on average (15% of their mean size), and too high in 4. On the same structures the error was 0.34 eV (15%) in HSE06-D3(BJ), 0.43 eV (19%) in rev-vdW-DF2, 0.49 eV (21%) in RPBE. Of 8 differences over 0.3 eV between those cases, r²SCAN+rVV10 had the right sign in 8, and was off by 0.63 eV (39%) on average. Most of the references rest on desorption peaks with an assumed prefactor, and are uncertain by about 15%. The largest misses, on diamond, are each for one mechanism. RPBE has no dispersion term, so can put a state that dispersion binds, as it does a large adsorbed molecule, far too high. The methods' agreement is therefore also counted without it."], "members": [{"member": "Cl* + H* → HCl(g), at neighbouring atoms of two dimers in one row (Si–Cl and Si–H)", "r²SCAN+rVV10": 3.02, "HSE06-D3(BJ)": 2.99, "rev-vdW-DF2": 2.74, "RPBE": 2.78}, {"member": "H* + H* → H₂(g), at neighbouring atoms of two dimers in one row (Si–H and Si–H)", "r²SCAN+rVV10": 2.36, "HSE06-D3(BJ)": 2.34, "rev-vdW-DF2": 2.1, "RPBE": 2.15, "ωB97M-V": 2.86}], "agreement": {"margin": 0.03, "all methods but RPBE": {"on_each_member's_sign": {"agree": 2, "disagree": 0}, "on_each_pair's_order": {"agree": 1, "disagree": 0}}, "all methods": {"on_each_member's_sign": {"agree": 2, "disagree": 0}, "on_each_pair's_order": {"agree": 1, "disagree": 0}}, "HSE06-D3(BJ) against r²SCAN+rVV10": {"on_each_member's_sign": {"agree": 2, "disagree": 0}, "on_each_pair's_order": {"agree": 1, "disagree": 0}, "mean_difference": -0.025, "mean_absolute_difference_as_percent_of_the_mean_size": 0.9, "mean_absolute_difference_in_changes_between_members_as_percent_of_their_mean_size": 1.5}, "rev-vdW-DF2 against r²SCAN+rVV10": {"on_each_member's_sign": {"agree": 2, "disagree": 0}, "on_each_pair's_order": {"agree": 1, "disagree": 0}, "mean_difference": -0.27, "mean_absolute_difference_as_percent_of_the_mean_size": 10.0, "mean_absolute_difference_in_changes_between_members_as_percent_of_their_mean_size": 3.0}, "RPBE against r²SCAN+rVV10": {"on_each_member's_sign": {"agree": 2, "disagree": 0}, "on_each_pair's_order": {"agree": 1, "disagree": 0}, "mean_difference": -0.225, "mean_absolute_difference_as_percent_of_the_mean_size": 8.4, "mean_absolute_difference_in_changes_between_members_as_percent_of_their_mean_size": 4.5}}}, {"quantity": "the largest rise on the whole way from the reactants to the products, any desorption included, in eV", "methods_and_checks": ["Plane-wave PAW DFT on slabs in the DFT code, with no zero-point terms. A learned potential proposed the structures, r²SCAN+rVV10 converged them, and any other method is a single point on those. This sort of step missed our check against measurements. Against 6 measured barriers to the desorption of H₂ from Si, Ge and diamond, and of HCl and HBr from Ge, with zero-point terms added and the lowest of our mechanisms for each, r²SCAN+rVV10 was off by 0.33 eV on average (15% of their mean size), and too high in 4. On the same structures the error was 0.34 eV (15%) in HSE06-D3(BJ), 0.43 eV (19%) in rev-vdW-DF2, 0.49 eV (21%) in RPBE. Of 8 differences over 0.3 eV between those cases, r²SCAN+rVV10 had the right sign in 8, and was off by 0.63 eV (39%) on average. Most of the references rest on desorption peaks with an assumed prefactor, and are uncertain by about 15%. The largest misses, on diamond, are each for one mechanism. RPBE has no dispersion term, so can put a state that dispersion binds, as it does a large adsorbed molecule, far too high. The methods' agreement is therefore also counted without it."], "members": [{"member": "Cl* + H* → HCl(g), at neighbouring atoms of two dimers in one row (Si–Cl and Si–H)", "r²SCAN+rVV10": 3.19, "HSE06-D3(BJ)": 3.19, "rev-vdW-DF2": 3.12, "RPBE": 2.81}, {"member": "H* + H* → H₂(g), at neighbouring atoms of two dimers in one row (Si–H and Si–H)", "r²SCAN+rVV10": 2.36, "HSE06-D3(BJ)": 2.36, "rev-vdW-DF2": 2.26, "RPBE": 2.15, "ωB97M-V": 2.86}], "agreement": {"margin": 0.03, "all methods but RPBE": {"on_each_member's_sign": {"agree": 2, "disagree": 0}, "on_each_pair's_order": {"agree": 1, "disagree": 0}}, "all methods": {"on_each_member's_sign": {"agree": 2, "disagree": 0}, "on_each_pair's_order": {"agree": 1, "disagree": 0}}, "HSE06-D3(BJ) against r²SCAN+rVV10": {"on_each_member's_sign": {"agree": 2, "disagree": 0}, "on_each_pair's_order": {"agree": 1, "disagree": 0}, "mean_difference": 0.0, "mean_absolute_difference_as_percent_of_the_mean_size": 0.0, "mean_absolute_difference_in_changes_between_members_as_percent_of_their_mean_size": 0.0}, "rev-vdW-DF2 against r²SCAN+rVV10": {"on_each_member's_sign": {"agree": 2, "disagree": 0}, "on_each_pair's_order": {"agree": 1, "disagree": 0}, "mean_difference": -0.085, "mean_absolute_difference_as_percent_of_the_mean_size": 3.1, "mean_absolute_difference_in_changes_between_members_as_percent_of_their_mean_size": 3.6}, "RPBE against r²SCAN+rVV10": {"on_each_member's_sign": {"agree": 2, "disagree": 0}, "on_each_pair's_order": {"agree": 1, "disagree": 0}, "mean_difference": -0.295, "mean_absolute_difference_as_percent_of_the_mean_size": 10.6, "mean_absolute_difference_in_changes_between_members_as_percent_of_their_mean_size": 20.5}}}, {"quantity": "the reaction energy, in eV", "methods_and_checks": ["Plane-wave PAW DFT on slabs in the DFT code, with no zero-point terms. A learned potential proposed the structures, r²SCAN+rVV10 converged them, and any other method is a single point on those. This sort of step missed our check against measurements. Against 6 measured barriers to the desorption of H₂ from Si, Ge and diamond, and of HCl and HBr from Ge, with zero-point terms added and the lowest of our mechanisms for each, r²SCAN+rVV10 was off by 0.33 eV on average (15% of their mean size), and too high in 4. On the same structures the error was 0.34 eV (15%) in HSE06-D3(BJ), 0.43 eV (19%) in rev-vdW-DF2, 0.49 eV (21%) in RPBE. Of 8 differences over 0.3 eV between those cases, r²SCAN+rVV10 had the right sign in 8, and was off by 0.63 eV (39%) on average. Most of the references rest on desorption peaks with an assumed prefactor, and are uncertain by about 15%. The largest misses, on diamond, are each for one mechanism. RPBE has no dispersion term, so can put a state that dispersion binds, as it does a large adsorbed molecule, far too high. The methods' agreement is therefore also counted without it."], "members": [{"member": "Cl* + H* → HCl(g), at neighbouring atoms of two dimers in one row (Si–Cl and Si–H)", "r²SCAN+rVV10": 3.19, "HSE06-D3(BJ)": 3.19, "rev-vdW-DF2": 3.12, "RPBE": 2.78}, {"member": "H* + H* → H₂(g), at neighbouring atoms of two dimers in one row (Si–H and Si–H)", "r²SCAN+rVV10": 2.34, "HSE06-D3(BJ)": 2.36, "rev-vdW-DF2": 2.26, "RPBE": 2.11, "ωB97M-V": 2.75}], "agreement": {"margin": 0.03, "all methods but RPBE": {"on_each_member's_sign": {"agree": 2, "disagree": 0}, "on_each_pair's_order": {"agree": 1, "disagree": 0}}, "all methods": {"on_each_member's_sign": {"agree": 2, "disagree": 0}, "on_each_pair's_order": {"agree": 1, "disagree": 0}}, "HSE06-D3(BJ) against r²SCAN+rVV10": {"on_each_member's_sign": {"agree": 2, "disagree": 0}, "on_each_pair's_order": {"agree": 1, "disagree": 0}, "mean_difference": 0.01, "mean_absolute_difference_as_percent_of_the_mean_size": 0.4, "mean_absolute_difference_in_changes_between_members_as_percent_of_their_mean_size": 2.4}, "rev-vdW-DF2 against r²SCAN+rVV10": {"on_each_member's_sign": {"agree": 2, "disagree": 0}, "on_each_pair's_order": {"agree": 1, "disagree": 0}, "mean_difference": -0.075, "mean_absolute_difference_as_percent_of_the_mean_size": 2.7, "mean_absolute_difference_in_changes_between_members_as_percent_of_their_mean_size": 1.2}, "RPBE against r²SCAN+rVV10": {"on_each_member's_sign": {"agree": 2, "disagree": 0}, "on_each_pair's_order": {"agree": 1, "disagree": 0}, "mean_difference": -0.32, "mean_absolute_difference_as_percent_of_the_mean_size": 11.6, "mean_absolute_difference_in_changes_between_members_as_percent_of_their_mean_size": 21.2}}}]}